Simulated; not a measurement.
{"formula": "K2CuIn3Se6", "space_group": "C2/c", "property": "relaxed structure and ground state", "method": {"name": "r²SCAN", "program": "dft", "in_general": "The crystal is relaxed with density functional theory in a plane-wave PAW code, using r²SCAN, a meta-GGA functional, with spin. DFT starts from a learned potential's guess (PET-MAD or PET-OMat) where that lies near the starting structure, and from the starting structure too where the guess goes far. A few collinear magnetic orders are tried wherever a moment survives, and the relaxation keeps the starting symmetry unless such an order lowers it. All this is at 0 K, for perfectly ordered crystals, without zero-point energy, spin–orbit coupling, a Hubbard U or long-range dispersion forces."}, "values": {"volume_Å3_per_atom": 29.52, "density_g_per_cm3": 4.5, "formation_energy_eV_per_atom": -0.931, "cohesive_energy_eV_per_atom": 3.26, "band_gap_eV": 1.1, "least_direct_gap_eV": 1.1, "magnetic_order": "none"}, "structure": {"cell": {"a": 11.554, "b": 11.565, "c": 21.407, "beta": 97.84}, "sites": [["K", "8f", 0.0681, 0.1734, 0.0833], ["K", "8f", 0.152, 0.4529, 0.4168], ["Cu", "8f", 0.25, 0.1869, 0.7499], ["In", "4e", 0, 0.061, 0.25], ["In", "4e", 0, 0.5652, 0.25], ["In", "8f", 0.0343, 0.187, 0.885], ["In", "8f", 0.2159, 0.4368, 0.6149], ["Se", "8f", 0.0625, 0.321, 0.5399], ["Se", "8f", 0.1046, 0.4231, 0.1803], ["Se", "8f", 0.1238, 0.0601, 0.6804], ["Se", "8f", 0.1396, 0.2033, 0.3198], ["Se", "8f", 0.1591, 0.3138, 0.8195], ["Se", "8f", 0.169, 0.053, 0.9602]], "relaxed_in": "r²SCAN", "starting_structure": "a measured one from the Crystallography Open Database", "before_relaxation": {"space_group": "C2/c", "cell": {"a": 11.445, "b": 11.495, "c": 21.263, "beta": 97.68}, "sites": [["K", "8f", 0.0791, 0.1844, 0.0826], ["K", "8f", 0.1632, 0.4406, 0.4174], ["Cu", "8f", 0.2488, 0.1874, 0.75], ["In", "4e", 0, 0.061, 0.25], ["In", "4e", 0, 0.5635, 0.25], ["In", "8f", 0.0342, 0.1876, 0.8851], ["In", "8f", 0.2164, 0.4371, 0.6147], ["Se", "8f", 0.0756, 0.309, 0.5404], ["Se", "8f", 0.1019, 0.4243, 0.1793], ["Se", "8f", 0.1211, 0.058, 0.6795], ["Se", "8f", 0.137, 0.2011, 0.3208], ["Se", "8f", 0.1568, 0.3178, 0.8204], ["Se", "8f", 0.1812, 0.0665, 0.9599]]}}, "measured": ["Measured at an unlisted temperature: a = 11.445 Å, b = 11.495 Å, c = 21.263 Å and β = 97.68° (Ma et al., Inorganic Chemistry, 2003; COD 4313155). The relaxed volume is 2.2% larger. In the measured cell, the relaxed fractional coordinates put every atom within 0.21 Å of its measured place."], "notes_on_the_results": {"notes": ["Relaxed K₂CuIn₃Se₆: space group C2/c, 48 atoms in the primitive cell, 29.52 Å³ per atom, 4.50 g/cm³", "Neighbours: K1 and K2 have 7 Se at 3.33 to 3.81 Å [more Se from 4.57 Å]. Cu has 4 Se (2 at 2.43 and 2 at 2.45 Å) [CuSe₄ tetrahedron, angles 105 to 118°]. In1, In2, In3 and In4 have 4 Se at 2.59 to 2.62 Å [InSe₄ tetrahedron, angles 102 to 115°]. Se1 and Se6 have 2 In at 2.59 to 2.60 Å (104° apart) and 3 K (2 at 3.33 and 1 at 3.80 to 3.81 Å). Se2, Se3, Se4 and Se5 have 1 Cu at 2.43 to 2.45 Å, 2 In at 2.59 to 2.62 Å and 2 K at 3.40 to 3.55 Å. The shortest K–In distance is 3.98 Å.", "Formation energy: −0.931 eV per atom, from bcc K (space group Im-3m), fcc Cu (space group Fm-3m), tetragonal In (space group I4/mmm) and trigonal Se (space group P3_121).", "Magnetism: no moments survive from a start with parallel spins.", "Band gap (r²SCAN): 1.10 eV, direct, at Γ."]}, "run_times": {"this_calculation": ["The learned potential PET-MAD, first guess at the structure, which DFT may not use (48 atoms): 8 s on 4 vCPUs (AMD EPYC).", "r²SCAN single point, 2 runs (48 atoms): 18 s (9 k-points, spin-polarised) and 26 s (36 k-points) on 16 vCPUs (AMD EPYC).", "r²SCAN relaxation (48 atoms, 9 k-points, 7 steps): 29 s on 16 vCPUs (AMD EPYC).", "r²SCAN single point with band energies, 2 runs (48 atoms, 9 k-points): 13 s (bands at 5 k-points) and 45 s (bands at 40 k-points) on 16 vCPUs (AMD EPYC).", "Together these used 35 vCPU-minutes."]}}